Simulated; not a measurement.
{"formula": "RhSb3", "space_group": "Im-3", "property": "the elastic constants, and the bulk, shear and Young's moduli, in a hybrid", "method": {"name": "small strains in a hybrid, starting from the crystal as relaxed in r²SCAN0", "program": "dft", "run_in": "r²SCAN0", "as_run": ["The DFT code strained the relaxed crystal in r²SCAN0. Its stresses are corrected for a coarse k-mesh by runs of r²SCAN. r²SCAN has next to no gap there, so that correction is rough. With unscreened exchange a metal's shear constants may be further off. In our tests of HSE06 on six metals, a third fewer k-points along each axis of the coarse mesh moved the bulk modulus by up to 1% and the shear modulus by up to 17%."], "in_general": "The crystal is strained slightly along each independent direction, in the hybrid that relaxed it and its own magnetic order. Each cell's atoms are relaxed on a coarse k-mesh, and r²SCAN's change of stress on a fine one corrects for that, except in a magnetic or correlated insulator, or where a strain nearly closes r²SCAN's gap. The moduli are Hill's means at 0 K. The DFT code relaxes the crystal and each strained cell's atoms, and gives the stresses. Our own scripts combine them and fit the constants.", "caveats": ["Those differ slightly, which adds to the error of any difference between the runs, and can by itself fail a check."]}, "structure": {"cell": {"a": 9.22}, "sites": [["Rh", "8c", 0.25, 0.25, 0.25], ["Sb", "24g", 0, 0.1539, 0.3401]], "relaxed_in": "r²SCAN0", "starting_structure": "a measured one from the Crystallography Open Database"}, "values": {"bulk_modulus_in_GPa": 110, "shear_modulus_in_GPa": 70, "Young's_modulus_in_GPa": 174}, "notes_on_the_results": {"notes": ["The DFT code strained the relaxed crystal in r²SCAN0. Its stresses are corrected for a coarse k-mesh by runs of r²SCAN. r²SCAN has next to no gap there, so that correction is rough. With unscreened exchange a metal's shear constants may be further off. In our tests of HSE06 on six metals, a third fewer k-points along each axis of the coarse mesh moved the bulk modulus by up to 1% and the shear modulus by up to 17%.", "Elastic constants in GPa (atoms relaxed under strains of about 2%): C₁₁ = 223, C₁₂ = 53.0, C₄₄ = 62.1.", "A polycrystal, by Hill's mean: bulk modulus 110 GPa, shear modulus 70.4 GPa, Young's modulus 174 GPa, Poisson's ratio 0.24.", "Held at the hybrid's lattice and not its own, and with its atoms relaxed, r²SCAN gives a bulk modulus of 112 GPa and a shear modulus of 62.7 GPa."]}, "run_times": {"this_calculation": ["r²SCAN relaxation in a fixed cell for the elastic constants, 3 runs (16 atoms, 8×8×8 k-mesh): from 29 s (3 steps) to 4.6 min (5 steps) on 16 vCPUs, summing to 8.0 min.", "r²SCAN0 relaxation in a fixed cell for the elastic constants, 2 runs (16 atoms, 3×3×3 k-mesh, 3 steps): 51 to 58 s each on 16 vCPUs.", "r²SCAN single point for the elastic constants, 2 runs (16 atoms, 3×3×3 k-mesh): 11 s each on 4 vCPUs (AMD EPYC).", "r²SCAN single point for the elastic constants, 2 runs (16 atoms, 8×8×8 k-mesh): 52 to 62 s each on 16 vCPUs (Intel Xeon).", "Together these used 3.2 vCPU-hours."]}}